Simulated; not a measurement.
{"conductor": "Mo (bcc)", "boundary": "Σ5 (210)[001] symmetric tilt boundary", "disorientation_deg": 36.9, "guest": "Ta", "series": ["The resistance that guests add to the Σ5 (210)[001] symmetric tilt boundary of Mo (bcc)", "The resistance that Ta adds to conductors' grain boundaries"], "method": "Landauer transmission at zero bias between two semi-infinite perfect crystals, from plane-wave PAW DFT in our DFT code, in r²SCAN, PBEsol and LAK (the meta-GGA of Lebeda, Aschebrock and Kümmel), all on one structure. The junction's potential comes from a slab of 277 atoms, with about 15 Å or more of each crystal, k-points that span 38 Å or more, a Gaussian smearing of 0.1 eV and no search for lower electronic states. Each crystal's potential comes from a bulk run of its own. The plane waves fade out smoothly around 450 eV in r²SCAN, 300 eV in PBEsol and 570 eV in LAK. The conductance per area, G, is averaged over the electrons' energies at 300 K, with the atoms at rest, and is summed over 369 inequivalent k-points in r²SCAN, which the program refined. With G₁ and G₂ the perfect crystals' ballistic conductances, the specific resistance is 1/G − (1/G₁ + 1/G₂)/2, a formula that takes the arriving electrons' directions to be randomised. 1 fΩ m² is 10⁻¹⁵ Ω m². Those sizes and methods are of the cell with 1.13 guests per nm². The clean boundary has the same cutoffs, in its own repeat.", "structure_found_by": "The clean boundary is flat, ordered and at 0 K. 8,089 trials on interatomic potentials, ranked by the learned potential PET-MAD, proposed its forms. r²SCAN relaxed the best in a periodic bicrystal, whose boundaries are about 13 Å apart, and this is the lowest that ended soundly, or the simplest that ties with it. It was then set between two perfect crystals at r²SCAN's lattice, which were held at the offset of that bicrystal's grains, and r²SCAN relaxed the 19 Å between them again, in a slab with about 7 Å or more of each. At 1.13 guests per nm², a learned potential proposed the guest's sites, r²SCAN relaxed 7 of them, and the lowest sound one was taken. Every cell was relaxed as a bicrystal with guests at one of its two boundaries, whose grains could part and slide, and then between perfect crystals as the clean one was. The guests are an ordered array, and not a random one. The dilute guest had no moment over 0.1 μB, so no cell has spin.", "tests": "On 15 ordered grain boundaries in 11 conductors, 25 Å of each crystal in the slab changed the resistance by at most 0.5%. Relaxing a region about 10 Å thicker around each of those boundaries changed its resistance by at most 2%. As a second code, SIESTA with TBtrans repeated 200 of our smaller ordered boundaries in PBEsol, on the same structures and by the same formula. Of those, 95 had a guest, and 183 were drawn at random. It gave no result on 2 more. Our DFT code's whole resistance differed from SIESTA's by a median 1.3%, and by at most 20%. In seven null tests, in which the guest was the host's own atom in a shaken supercell, the resistance came within 1.5% of the clean boundary's, and our margin for a real change is twice that. Without the refined run, what the guests add in the main method moved by a median 0.2% of the clean boundary's resistance, and by at most 3%, in 51 cells of 19 cases. A null test at copper's coherent twin was then 3.6% off, so without that run the margin is 7% at a boundary that reflects under a tenth.", "lab_check": "We found no usable measurement of what a known amount of an impurity adds to a boundary's resistance. On elemental metals' clean boundaries this method missed its lab check, as in earlier studies, since real polycrystals resisted up to several times as much.", "the_dilute_site": {"about": "In r²SCAN, PBEsol and RPBE, on r²SCAN's structures, scaled to each method's lattice, at a fixed length and at 0 K. A negative energy favours the boundary over the guest's lowest site in the bulk. In 20 tests, twice the area moved such an energy by about 0.04 eV on average (3 to 6% of the mean size), and by 0.2 eV at most. The lab check above isn't of these energies.", "sort": "in place of Mo", "distance_from_the_boundary's_plane_A": 1.35, "segregation_energy_eV": {"r²SCAN": -0.13, "PBEsol": -0.13, "RPBE": -0.13}}, "by_coverage": [{"guests_per_nm2": 1.13, "guests'_spacing_along_their_rows_and_between_those_A": [7.0, 12.6], "doubts": ["Some of these results are doubtful; see the notes after them."], "results": {"r²SCAN": {"specific_resistance_fOhm_m2": 0.942, "conductance_per_fOhm_m2": 0.5659, "perfect_crystal's_ballistic_conductance_per_fOhm_m2": 1.21, "percent_of_channels_reflected": 53.3, "program's_estimate_of_the_k_sum's_error_in_the_conductance_percent": 0.8}, "PBEsol": {"specific_resistance_fOhm_m2": 0.906, "conductance_per_fOhm_m2": 0.5868, "perfect_crystal's_ballistic_conductance_per_fOhm_m2": 1.25, "percent_of_channels_reflected": 53.1, "program's_estimate_of_the_k_sum's_error_in_the_conductance_percent": 0.8}, "LAK": {"specific_resistance_fOhm_m2": 0.984, "conductance_per_fOhm_m2": 0.543, "perfect_crystal's_ballistic_conductance_per_fOhm_m2": 1.17, "percent_of_channels_reflected": 53.5, "program's_estimate_of_the_k_sum's_error_in_the_conductance_percent": 0.9}}, "clean_boundary's_specific_resistance_fOhm_m2": {"r²SCAN": 0.946, "PBEsol": 0.907, "LAK": 0.991}, "added_resistance_fOhm_m2": {"r²SCAN": -0.004, "PBEsol": -0.002, "LAK": -0.007}, "added_as_percent_of_the_clean": {"r²SCAN": 0, "PBEsol": 0, "LAK": -1}, "agreement": "The change is within our margin of 3% in every method.", "in_r²SCAN": {"guest's_neighbours_within_1.25_times_its_shortest_bonds_A": {"Mo": [2.76, 2.8, 2.82, 2.83, 2.91, 2.95, 3.05, 3.1, 3.14, 3.2, 3.26, 3.28, 3.29, 3.31, 3.35]}, "widening_over_the_clean_boundary_A": 0.01, "grains'_slide_from_the_start_A": 0.01, "largest_change_in_a_distance_under_3.5_A_from_the_start_A": 0.02, "guest's_Bader_charge_e": 0.68}, "notes_on_the_results": {"doubts": ["In r²SCAN and PBEsol and LAK this cell or the clean one lacks the second, refined self-consistent run, so their difference is less sure."]}}], "the_boundary": {"about": "In r²SCAN, for the clean boundary in the periodic bicrystal. A bond joins atoms within 3.8 Å. An atom is disturbed if its neighbours lie, as a root mean square, over a tenth of the shortest bond from their places in either grain.", "lattice_constants_A": [3.151, 3.151, 3.151], "energy_J_m2": 2.16, "excess_volume_A3_per_A2": 0.24, "repeat's_area_A2": 88.8, "the_boundary's_plane_is": "no mirror or glide plane", "disturbed_atoms_per_nm2": 34.9, "net_bonds_missing_per_nm2": 2.3, "shortest_distances_A": {"bicrystal": {"Mo–Mo": 2.51}, "bulk": {"Mo–Mo": 2.73}}}, "structure_at_1.13_guests_per_nm2": {"guest's_place_among_the_atoms_between_counted_from_0": 47, "repeat_in_the_plane_A": [[12.6031, 0.0, 0.0], [0.0, 7.0453, 0.0]], "lower_crystal": {"fills_the_heights_below_A": 3.378, "vectors_A": [[3.1508, 0.0, 0.0], [0.0, 7.0453, 0.0], [-1.5754, 2.1136, 0.7045]], "atoms_A": [["Mo", 8.684, 7.045, 6.548]]}, "atoms_between_A": [["Mo", 2.384, 5.638, 3.726], ["Mo", 5.534, 5.64, 3.732], ["Mo", 8.682, 5.638, 3.729], ["Mo", 11.834, 5.637, 3.724], ["Mo", 0.808, 0.707, 4.431], ["Mo", 3.961, 0.709, 4.44], ["Mo", 7.107, 0.709, 4.442], ["Mo", 10.255, 0.708, 4.436], ["Mo", 11.833, 2.817, 5.13], ["Mo", 2.386, 2.817, 5.134], ["Mo", 5.535, 2.819, 5.149], ["Mo", 8.679, 2.818, 5.144], ["Mo", 10.252, 4.936, 5.841], ["Mo", 0.808, 4.939, 5.836], ["Mo", 3.962, 4.937, 5.845], ["Mo", 7.106, 4.937, 5.85], ["Mo", 11.829, 0.004, 6.539], ["Mo", 2.39, 0.005, 6.544], ["Mo", 8.675, 0.003, 6.556], ["Mo", 5.536, 0.002, 6.568], ["Mo", 0.807, 2.112, 7.247], ["Mo", 10.25, 2.111, 7.262], ["Mo", 3.963, 2.116, 7.27], ["Mo", 7.105, 2.12, 7.27], ["Mo", 11.831, 4.215, 7.914], ["Mo", 2.386, 4.218, 7.925], ["Mo", 8.678, 4.221, 7.949], ["Mo", 5.536, 4.221, 7.963], ["Mo", 0.806, 6.362, 8.644], ["Mo", 10.25, 6.359, 8.658], ["Mo", 3.965, 6.362, 8.667], ["Mo", 7.104, 6.364, 8.69], ["Mo", 11.834, 1.397, 9.363], ["Mo", 2.379, 1.397, 9.373], ["Mo", 8.684, 1.395, 9.382], ["Mo", 5.527, 1.393, 9.404], ["Mo", 0.794, 3.525, 10.017], ["Mo", 10.278, 3.518, 10.033], ["Mo", 3.937, 3.523, 10.047], ["Mo", 7.111, 3.517, 10.063], ["Mo", 11.837, 5.664, 10.624], ["Mo", 2.361, 5.659, 10.643], ["Mo", 8.742, 5.631, 10.729], ["Mo", 5.489, 5.615, 10.79], ["Mo", 0.824, 0.71, 11.616], ["Mo", 10.222, 0.679, 11.647], ["Mo", 3.988, 0.663, 11.669], ["Ta", 7.085, 0.61, 11.735], ["Mo", 11.842, 2.835, 12.062], ["Mo", 2.339, 2.878, 12.067], ["Mo", 8.72, 2.886, 12.076], ["Mo", 5.494, 2.922, 12.094], ["Mo", 0.688, 5.292, 12.815], ["Mo", 10.74, 5.305, 12.994], ["Mo", 3.178, 5.395, 13.092], ["Mo", 8.25, 5.289, 13.257], ["Mo", 5.665, 5.304, 13.373], ["Mo", 0.785, 2.917, 14.122], ["Mo", 10.204, 2.879, 14.146], ["Mo", 3.951, 2.89, 14.144], ["Mo", 7.066, 2.839, 14.143], ["Mo", 11.826, 0.62, 14.521], ["Mo", 2.305, 0.654, 14.536], ["Mo", 8.684, 0.692, 14.574], ["Mo", 5.463, 0.714, 14.59], ["Mo", 0.773, 5.636, 15.39], ["Mo", 10.179, 5.652, 15.491], ["Mo", 3.931, 5.663, 15.554], ["Mo", 7.065, 5.672, 15.587], ["Mo", 11.787, 3.527, 16.148], ["Mo", 2.353, 3.526, 16.155], ["Mo", 8.626, 3.521, 16.176], ["Mo", 5.505, 3.529, 16.186], ["Mo", 0.762, 1.391, 16.783], ["Mo", 10.221, 1.395, 16.817], ["Mo", 3.911, 1.403, 16.827], ["Mo", 7.068, 1.404, 16.841], ["Mo", 11.796, 6.362, 17.524], ["Mo", 2.328, 6.366, 17.533], ["Mo", 8.649, 6.363, 17.549], ["Mo", 5.487, 6.365, 17.558], ["Mo", 0.762, 4.224, 18.237], ["Mo", 10.218, 4.223, 18.257], ["Mo", 3.91, 4.222, 18.275], ["Mo", 7.066, 4.218, 18.292], ["Mo", 11.794, 2.122, 18.931], ["Mo", 2.334, 2.121, 18.936], ["Mo", 8.645, 2.115, 18.948], ["Mo", 5.487, 2.116, 18.955], ["Mo", 0.76, 0.009, 19.63], ["Mo", 10.223, 0.008, 19.647], ["Mo", 3.905, 0.009, 19.656], ["Mo", 7.067, 0.008, 19.664], ["Mo", 11.793, 4.942, 20.356], ["Mo", 8.645, 4.942, 20.365], ["Mo", 5.486, 4.943, 20.367], ["Mo", 2.333, 4.943, 20.359], ["Mo", 0.76, 2.824, 21.054], ["Mo", 10.218, 2.822, 21.06], ["Mo", 7.064, 2.821, 21.072], ["Mo", 3.908, 2.821, 21.066], ["Mo", 2.333, 0.714, 21.765], ["Mo", 11.791, 0.714, 21.762], ["Mo", 8.641, 0.712, 21.771], ["Mo", 5.486, 0.712, 21.773], ["Mo", 3.909, 5.642, 22.476], ["Mo", 0.76, 5.645, 22.469], ["Mo", 10.215, 5.643, 22.474], ["Mo", 7.063, 5.641, 22.479]], "upper_crystal": {"fills_the_heights_above_A": 22.826, "vectors_A": [[-3.1508, 0.0, 0.0], [0.0, -7.0453, 0.0], [1.5754, -2.1136, 0.7045]], "atoms_A": [["Mo", 10.213, 7.05, 19.655]]}}, "run_times": ["r²SCAN relaxation between two leads, in our DFT code (189 atoms): 23 s on one H200.", "r²SCAN relaxation of a bicrystal and its third vector, in our DFT code (146 atoms): 16 s on one H100.", "r²SCAN relaxation of a bicrystal and its third vector, in our DFT code (146 atoms): 109 s on 32 vCPUs (Intel Xeon).", "r²SCAN relaxation between two leads, in our DFT code (189 atoms): 33 s on one H100.", "r²SCAN transmission in our DFT code (277 atoms): 562 s on one H100.", "PBEsol transmission in our DFT code, 2 runs (277 atoms): 560 to 563 s each on one H100.", "LAK transmission in our DFT code, 2 runs (277 atoms): 620 to 640 s each on one H100.", "r²SCAN transmission in our DFT code (277 atoms): 12,319 s on 32 vCPUs (Intel Xeon).", "transmission in our DFT code, with no result as it passed its time limit: 36,004 s on 32 vCPUs (Intel Xeon)."]}